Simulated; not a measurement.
{"formula": "Ag2Sc2SnS6", "space_group": "C2/m", "property": "dielectric response", "method": {"name": "r²SCAN perturbation theory, at 0 K", "program": "dft", "known_error": "In our tests against measurements, in r²SCAN, electronic permittivities over 5, in transition metals' compounds, were typically 16% too high (12 crystals)."}, "notes": ["In our tests on crystals that have gaps under 1.5 eV and no Pb or Bi, the electronic permittivity was up to 40% off.", "The indices and the reflectance, at normal incidence, hold well below the gap and above the vibrations, and the polarisability is by Clausius and Mossotti's relation. A single permittivity is a mean over directions, and the single index and the reflectance follow from the mean electronic permittivity. The principal indices are listed lowest first, and the birefringence is their spread.", "Tensors have x along a and y in the plane of a and b, and a Born tensor is that of the atom at its site's listed position, with a row for each direction of the field. An element's sites are numbered in the structure's order.", "The listed frequencies are harmonic, at Γ and transverse, with each degenerate set given once. Stability away from Γ wasn't calculated.", "The values leave out spin–orbit coupling.", "The remaining notes are on the crystal's structure and ground state.", "r²SCAN puts Cu's and Ag's filled d levels too high, so such a compound's gap is typically 0.6 to 1.1 eV too narrow, and can close."], "caution": "Some of these results are doubtful; see the notes after them.", "structure": {"cell": {"a": 6.446, "b": 11.225, "c": 6.67, "beta": 102.64}, "sites": [["Ag", "4g", 0, 0.1522, 0], ["Sc", "4h", 0, 0.3336, 0.5], ["Sn", "2c", 0, 0, 0.5], ["S", "4i", 0.2766, 0, 0.2798], ["S", "8j", 0.2142, 0.1662, 0.7221]], "relaxed_in": "r²SCAN", "starting_structure": "a calculated one from the Alexandria database"}, "values": {"static_permittivity": null, "electronic_permittivity": 7.83, "ionic_permittivity": null, "refractive_index": 2.8, "principal_refractive_indices": [2.673, 2.857, 2.86], "birefringence": 0.188, "reflectance_below_the_gap": 0.224, "electronic_polarisability_Å3_per_formula_unit": 39.1, "static_permittivity_tensor": null, "electronic_permittivity_tensor": [[8.16, 0, 0.14], [0, 8.16, 0], [0.14, 0, 7.16]], "born_charges_e": [{"site": "Ag", "mean": 1.25, "tensor": [[1.15, 0, 0.03], [0, 1.05, 0], [0.25, 0, 1.54]]}, {"site": "Sc", "mean": 3.87, "tensor": [[4.87, 0, -0.09], [0, 4.46, 0], [-0.03, 0, 2.28]]}, {"site": "Sn", "mean": 4.09, "tensor": [[4.18, 0, 0.11], [0, 5.27, 0], [0.1, 0, 2.8]]}, {"site": "S1", "mean": -2.51, "tensor": [[-2.62, 0, -0.52], [0, -3.0, 0], [-0.36, 0, -1.9]]}, {"site": "S2", "mean": -2.33, "tensor": [[-2.75, -0.05, 0.26], [0.09, -2.57, 0.05], [0.04, -0.08, -1.66]]}], "infrared_active_frequencies_cm-1": [12, 35, 93, 126, 147, 169, 206, 218, 221, 244, 253, 268, 282, 298, 326], "permittivity_that_each_adds": null, "other_optical_frequencies_cm-1": [34, 34, 83, 105, 171, 175, 203, 208, 233, 236, 250, 269, 276, 303, 311], "highest_polar_longitudinal_frequency_cm-1": 364}, "ground_state": {"method": "r²SCAN", "program": "dft", "energy_above_hull_meV_per_atom": 34, "magnetic_order": "none"}, "notes_on_the_results": {"notes": ["The least direct gap is only 1.11 eV in r²SCAN, whose gaps are usually too narrow, so the electronic permittivity and the figures that grow with it may be too large. In our tests r²SCAN's ε∞ was 7% above measurement in GaAs, but 29% in Cu₂O, whose band edge has d states.", "The static permittivity is too unsure to count as a result. A polar vibration, at 12 cm⁻¹, is too near zero to tell whether the crystal would distort, since for such a vibration a real frequency under 20 cm⁻¹ can't be told from an imaginary one. As calculated, the static permittivity would be 103 along b, and from 13.4 to 28.5 in the plane of a and c, with a mean of 48.4. The polar vibrations' mean frequency, weighted by what each adds and taken over inverse squares, is only roughly 14 cm⁻¹.", "The lowest optical vibration's kinetic energy is 65% Ag and 20% S, and the highest one's 52% S and 40% Sc.", "The structure's symmetry forbids piezoelectricity."]}, "run_times": {"this_property": ["r²SCAN DFPT Γ-point phonons, permittivity and Born charges with their ground state (11 atoms, 96 k-points, further k-points of its own for the field's response): 2.3 min on 16 vCPUs (Intel Xeon).", "r²SCAN DFPT Γ-point phonons with their ground state (11 atoms, 448 k-points): 2.2 min on 16 vCPUs (Intel Xeon).", "Together these used 72 vCPU-minutes."]}}